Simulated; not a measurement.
{"series": "The residual resistivity of aluminides with Pt on sites of the other element, about 12 for each 100 of all the crystal's sites", "what_changes": "the host", "about": "These values are gathered from the members' own records, and the series may have further members that aren't given here. A pair of members is compared in the methods that have both. The methods disagree on it if two put it in opposite orders, each by more than any stated margin, and it's otherwise too close to tell if one is within that margin. Signs are counted likewise. A percentage is null where the mean size is within the margin. Agreement between methods doesn't show that they're right.", "quantities": [{"quantity": "the residual resistivity, in µΩ·cm", "methods_and_checks": ["The Kubo–Greenwood formula on plane-wave DFT in VASP, with our own extrapolation from an added scattering rate η to none, in three random supercells of about 200 sites, with their atoms at rest after relaxations by a learned potential and then PBEsol. The cells' scatter leaves a value unsure by several per cent or more, in all the methods alike, so close members' order is unsure. We didn't calculate whether a crystal would hold so much disorder. We compared about 680 of our results with about 3 defects for each 100 sites, in PBEsol, with the dilute limit by another method and program, which they needn't match exactly. In hosts with ample carriers, about 530 defects with no spin gave a median of 0.99 times that limit, with four fifths between 0.78 and 1.22 times, and all between 0.3 and 2.5. Another 70 weak scatterers, whose limit is under 5 µΩ·cm, gave 0.8 to 2.3 times, and 34 that were run with spin 0.2 to 1.9. In semimetals and other hosts with few carriers, 46 gave 0.1 to 3.3 times. That leaves out the cases that we call unresolved and ten whose guests lay in another place, and no larger amount was compared. The functionals share these errors, so their spread is no bound on them. This method narrowly passed its lab check on crystals. r²SCAN (or PBEsol, for three with moments) was off by a factor of 1.32 on average, where our limit for passing is 1.35, against the measured residual resistivities of 21 crystals with 2 to 26% of vacancies or solutes. It gave 0.6 to 1.3 times the measured value, but 3.5 times for one nitride whose perfect crystal is unstable. It put in the right order all ten pairs that differ only in amount, and whose measured values differ by over 20%. None had interstitials or exchanged atoms, and none was of NiAl, TiN, Ru, Mo, Rh or Ir."], "members": [{"member": "CuAl2 (θ phase), with 11.9 for each 100 of all its sites, which is 36% of its Cu sites", "r²SCAN": 17.7, "PBEsol": 16.5, "LDA": 16.2}, {"member": "RuAl (CsCl type), with 11.8 for each 100 of all its sites, which is 24% of its Ru sites", "r²SCAN": 13.6, "PBEsol": 14.0, "LDA": 14.0}], "agreement": {"margin": 2.0, "all methods": {"on_each_member's_sign": {"agree": 2, "disagree": 0}, "on_each_pair's_order": {"agree": 1, "disagree": 0}}, "PBEsol against r²SCAN": {"on_each_member's_sign": {"agree": 2, "disagree": 0}, "on_each_pair's_order": {"agree": 1, "disagree": 0}, "mean_difference": -0.4, "mean_absolute_difference_as_percent_of_the_mean_size": 5.1, "mean_absolute_difference_in_changes_between_members_as_percent_of_their_mean_size": 39.0}, "LDA against r²SCAN": {"on_each_member's_sign": {"agree": 2, "disagree": 0}, "on_each_pair's_order": {"agree": 1, "disagree": 0}, "mean_difference": -0.55, "mean_absolute_difference_as_percent_of_the_mean_size": 6.1, "mean_absolute_difference_in_changes_between_members_as_percent_of_their_mean_size": 46.3}}}]}